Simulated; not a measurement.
{"formula": "YRhIr2B2", "space_group": "Cmmm", "property": "relaxed structure and formation energy", "method": {"name": "r²SCAN", "program": "our DFT code", "known_error": "On alloys and other crystals with few anions or none in our tests, it missed measured formation enthalpies by 0.05 eV per atom and volumes by 1.5% on average. Its competing phases and elements may have used one too. Put on one zero, their energies agreed within 0.13 meV per atom in nine of ten, but about one magnetic run in fifty ended in another state."}, "notes": ["A learned potential took the relaxation's first steps, and DFT finished it. No distortion of lower symmetry was looked for, except any that an order of spins or orbitals brings, so the crystal may be unstable against one.", "The values with spin–orbit coupling rest on a further run, with no atom moved. All the others leave it out. In our tests on six compounds, our DFT code and VASP differed by 0.01 eV per atom on average in the coupling's effect on the formation energy.", "The hull is built from a list of measured and predicted phases of these elements, in the same method. Most of those were relaxed by a learned potential and then loosely by DFT, which in a few left the potential's cell as it was.", "In our tests the cohesive energies of 22 transition metals missed by 0.4 eV per atom on average, and a compound carries its elements' errors in proportion.", "The states at the Fermi level are averaged over about 0.1 eV.", "Our list of phases has no other structure of this formula, so none was compared."], "structure": {"cell": {"a": 5.436, "b": 9.38, "c": 3.123}, "sites": [["Y", "2a", 0, 0, 0], ["Rh", "2c", 0.5, 0, 0.5], ["Ir", "4f", 0.25, 0.25, 0.5], ["B", "4i", 0, 0.3329, 0]], "relaxed_in": "r²SCAN", "before_relaxation": {"source": "a calculated one, made by putting other elements into a structure from the Materials Project or the Crystallography Open Database and relaxing it with the learned potential PET-OMat", "space_group": "Cmmm", "cell": {"a": 5.483, "b": 9.468, "c": 3.107}, "sites": [["Y", "2a", 0, 0, 0], ["Rh", "2c", 0.5, 0, 0.5], ["Ir", "4f", 0.25, 0.25, 0.5], ["B", "4i", 0, 0.3335, 0]]}}, "values": {"formation_energy_eV_per_atom": -0.769, "energy_above_hull_meV_per_atom": 18, "cohesive_energy_eV_per_atom": 6.8, "band_gap_eV": 0.0, "states_at_fermi_level_per_eV_per_atom": 0.32, "unenhanced_sommerfeld_coefficient_mJ_per_K2_per_mol_of_atoms": 0.76, "density_g_per_cm3": 12.47, "volume_Å3_per_atom": 13.27, "magnetic_order": "none", "formation_energy_with_spin_orbit_eV_per_atom": -0.757, "band_gap_with_spin_orbit_eV": 0.0, "states_at_fermi_level_with_spin_orbit_per_eV_per_atom": 0.32, "dimensions_of_bonding": 3, "is_polar": false, "nearest_neighbours_Å": {"Ir–B": 2.21, "Rh–B": 2.21, "Y–B": 3.12}, "neighbours": {"Y": "6 B (2 at 3.12 and 4 at 3.14 Å), 2 Y at 3.12 Å, 8 Ir at 3.13 Å and 4 Rh at 3.13 Å", "Rh": "4 B at 2.21 Å, 4 Ir at 2.71 Å, 2 Rh at 3.12 Å and 4 Y at 3.13 Å", "Ir": "4 B at 2.21 Å, 2 Rh at 2.71 Å, 2 Ir at 2.72 Å and 4 Y at 3.13 Å [2 more Ir at 3.12 Å]", "B": "4 Ir at 2.21 Å, 2 Rh at 2.21 Å and 3 Y (1 at 3.12 and 2 at 3.14 Å)"}, "lowest_mixture_of_other_formulas": [{"formula": "Y3Ir8B6", "space_group": "Fmmm", "share_of_atoms": 0.654, "formation_energy_eV_per_atom": -0.811, "structure_is_by_analogy": true}, {"formula": "Y2Rh9B6", "space_group": "P6/mmm", "share_of_atoms": 0.17, "formation_energy_eV_per_atom": -0.702, "structure_is_from": "the Materials Project"}, {"formula": "YRh3B", "space_group": "Pm-3m", "share_of_atoms": 0.128, "formation_energy_eV_per_atom": -0.828, "structure_is_from": "the Materials Project"}, {"formula": "Y2Ir9B6", "space_group": "P6/mmm", "share_of_atoms": 0.048, "formation_energy_eV_per_atom": -0.657, "structure_is_from": "OQMD"}], "energy_above_that_mixture_meV_per_atom": 18}, "notes_on_the_results": {"notes": ["The formation energy is relative to hcp Y (ferromagnetic in r²SCAN, unlike the real metal; the moments lower it by about 40 meV per atom), fcc Rh, fcc Ir and α-rhombohedral B.", "The relaxed crystal is itself among the listed phases, one built by analogy with a form of CeRhIr₂B₂.", "No lower state came from starting with parallel spins. The first, coarse run had moments, which died in the relaxation."]}, "run_times": {"relaxation_and_ground_state": ["Our DFT code, r²SCAN single point, 5 runs (6 atoms): from 9 s (384 k-points, light settings) to 21 s (1,080 k-points) on 4 vCPUs (AMD EPYC), summing to 72 s.", "Our DFT code, r²SCAN relaxation, 2 runs (6 atoms, 448 k-points, spin-polarised, 7 steps): 12 to 17 s each on 16 vCPUs (AMD EPYC).", "Our DFT code, r²SCAN single point with band energies (6 atoms, 540 k-points, bands at 429 k-points): 12 s on 16 vCPUs (AMD EPYC).", "Our DFT code, r²SCAN single point with density of states (6 atoms, 243 k-points, 1,944-point k-mesh for the density of states): 11 s on 4 vCPUs (AMD EPYC).", "Our DFT code, r²SCAN+SOC single point with density of states (6 atoms, 243 k-points, 1,944-point k-mesh for the density of states): 18 s on 16 vCPUs (AMD EPYC).", "Together these used 21 vCPU-minutes."]}}